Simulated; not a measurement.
{"formula": "YMg2Co9", "space_group": "R-3m", "property": "orbital make-up of the electronic states", "method": {"name": "r²SCAN, with Löwdin's projections of the states", "program": "our DFT code", "known_error": "In our tests on 61 crystals, our DFT code and VASP agreed within 0.05 eV on a centre and 1 point on a share nine times in ten, but another choice of orbitals often changes a share by 10 to 60% of itself, and typically moves a centre by 0.1 eV, or by 0.3 for an early metal's d and 0.7 for a metal's p."}, "notes": ["Our DFT code projects the states on free atoms' orbitals, made orthogonal by Löwdin's method, and our own script averages over energy, so counts and shares are approximate.", "A shell's centre is the mean energy of the middle 80% of its filled states, over all its element's atoms, and its marks are the means around their 10% and 90% points. Its count includes its share of the bonds, so a formally empty shell has one too.", "Energies are from the Fermi level, and states are counted down to −12 eV, or −17 for Y 4d. A shell may have gaps between its marks, so its centre is a mean and needn't be a level. Weight in a distant band can pull a mark far out, and the centre too.", "Densities of states are of both spins, and are converged to about 5%, except beside narrow peaks and in dips. Those at the Fermi level are averaged over about 0.1 eV, so beside a steep edge they take in its tail.", "The rest of the states lies in shells that aren't named, such as most elements' outer s, or in no orbital, as between the atoms. Most metals' empty p shells aren't projected on, so their neighbours' counts and shares take in part of that weight.", "The d shell of Y is wide enough to take in part of the neighbours' states, so its weight in the filled states and at the Fermi level can be too high.", "The remaining notes are on the crystal's structure and ground state.", "r²SCAN puts the magnetic metals Cr, Fe and Co too low in energy beside many of their compounds, so one that has been made can seem unstable, most of all where that element is among its competing phases.", "r²SCAN can give a metal moments that are too large, or that the real one lacks, and can choose the wrong order."], "caution": "The crystal's structure or ground state is in some doubt; see the notes after the results.", "structure": {"cell": {"a": 4.909, "c": 23.3}, "sites": [["Y", "3a", 0, 0, 0], ["Mg", "6c", 0, 0, 0.145], ["Co", "3b", 0, 0, 0.5], ["Co", "6c", 0, 0, 0.3338], ["Co", "18h", 0.1651, 0.8349, 0.2491]], "relaxed_in": "r²SCAN", "starting_structure": "a calculated one from the Alexandria database"}, "values": {"filled_shells": {"Y 4d": {"electrons_per_atom": 2.5, "centre_eV": -2.87, "lower_mark_eV": -5.3, "upper_mark_eV": -0.6}, "Co 3d": {"electrons_per_atom": 7.8, "centre_eV": -2.71, "lower_mark_eV": -4.5, "upper_mark_eV": -0.9}}, "states_at_the_fermi_level_per_eV_per_atom": 0.66, "mean_states_per_eV_per_atom_in_ranges_from_the_fermi_level": {"−1.5 to 0 eV": 0.85, "−0.3 to 0 eV": 0.88, "0 to 0.3 eV": 0.71, "0 to 1.5 eV": 1.0}, "shares_at_the_fermi_level_percent": {"Co 3d": 76, "Y 4d": 5, "the rest": 19}, "states_at_the_fermi_level_per_eV_per_atom_of_its_element": {"Y 4d": 0.43, "Co 3d": 0.67}}, "ground_state": {"method": "r²SCAN", "program": "our DFT code", "energy_above_hull_meV_per_atom": 23, "magnetic_order": "ferromagnetic"}, "notes_on_the_results": {"notes": ["Within 1.5 eV of the Fermi level the density of states, per eV and atom and averaged over about 0.1 eV, is highest (1.34) at +0.90 eV. It stays above half of that from +0.03 to +1.38 eV. Within 1.5 eV of the Fermi level it is lowest (0.56) at the upper end of that range.", "The remaining notes are on the crystal's structure and ground state.", "In its magnetic order, a distortion strains the crystal by up to 0.7%, which is averaged out in the structure that is given."]}, "run_times": {"this_property": ["Our DFT code, r²SCAN single point with density of states (12 atoms, 405 k-points, 2,304-point k-mesh for the density of states, spin-polarised): 2.6 min on 16 vCPUs (AMD EPYC)."]}}